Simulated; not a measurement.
{"formula": "CrO(OH)", "space_group": "R3m", "property": "electronic permittivity and Born charges", "method": {"name": "HSE06 perturbation theory, with the ions held, on the structure from r²SCAN+U+rVV10 (U = 1 eV on Cr), in its magnetic order and averaged over that order's domains", "program": "dft", "known_error": "In our tests of HSE06 on 15 magnetic insulators, beside four in which it gave no value or didn't finish, the electronic permittivity was typically 6% from the measured one, and no crystal's mean error was much over 10%, except in two compounds of Eu, whose values were 20 and 51% too high, but no tested crystal was molecular or hydrogen-bonded."}, "notes": ["The indices and the reflectance, at normal incidence, hold well below the gap and above the vibrations, and the polarisability is by Clausius and Mossotti's relation. A single permittivity is a mean over directions, and the single index and the reflectance follow from the mean electronic permittivity. The principal indices are listed lowest first, and the birefringence is their spread.", "Tensors have x along a and y in the plane of a and b, and a Born tensor is that of the atom at its site's listed position, with a row for each direction of the field. An element's sites are numbered in the structure's order.", "The structure's stability wasn't tested in HSE06.", "The remaining notes are on the crystal's structure and ground state.", "A real form can lie above another if it is made at high pressure or temperature. DFT can also misrank two forms, as r²SCAN puts rutile above anatase, and hcp Co above bcc.", "In our tests on oxides, the gap in r²SCAN with a U missed measured ones by 0.5 eV on average, and was about as often too wide as too narrow.", "r²SCAN+U+rVV10 can choose the wrong magnetic order, or give one to a crystal that really has none."], "caution": "The crystal's structure or ground state is in some doubt; see the notes after the results.", "structure": {"cell": {"a": 2.978, "c": 13.428}, "sites": [["Cr", "3a", 0, 0, 0], ["O", "3a", 0, 0, 0.4051], ["O", "3a", 0, 0, 0.5892], ["H", "3a", 0, 0, 0.5107]], "relaxed_in": "r²SCAN+U+rVV10 (U = 1 eV on Cr)", "starting_structure": "a measured one, of the deuterated compound, from the Crystallography Open Database"}, "values": {"electronic_permittivity": 3.95, "refractive_index": 1.99, "principal_refractive_indices": [1.888, 2.036, 2.036], "birefringence": 0.148, "reflectance_below_the_gap": 0.109, "electronic_polarisability_Å3_per_formula_unit": 4.07, "electronic_permittivity_tensor": [[4.15, 0, 0], [0, 4.15, 0], [0, 0, 3.57]], "born_charges_e": [{"site": "Cr", "mean": 2.93, "tensor": [[3.54, 0, 0], [0, 3.54, 0], [0, 0, 1.73]]}, {"site": "O1", "mean": -2.05, "tensor": [[-2.03, 0, 0], [0, -2.03, 0], [0, 0, -2.11]]}, {"site": "O2", "mean": -1.91, "tensor": [[-1.68, 0, 0], [0, -1.68, 0], [0, 0, -2.35]]}, {"site": "H", "mean": 1.03, "tensor": [[0.17, 0, 0], [0, 0.17, 0], [0, 0, 2.74]]}]}, "measured": ["Measured on HCrO2 (R-3m): refractive index 1.975 (at 589 nm, least principal value).", "Measured on HCrO2 (R-3m): refractive index 2.155 (at 589 nm, middle principal value).", "Measured on CrO(OH) (phase not stated): refractive index 1.975 (at 589 nm, along c)."], "ground_state": {"method": "r²SCAN+U+rVV10", "program": "dft", "energy_above_hull_meV_per_atom": 20, "magnetic_order": "antiferromagnetic"}, "notes_on_the_results": {"notes": ["The remaining notes are on the crystal's structure and ground state.", "The crystal lies 20 meV per atom above another structure of this formula, a measured one (COD 1008756) in space group Pmn2_1.", "In its magnetic order, a distortion strains the crystal by up to 0.6%, which is averaged out in the structure that is given."]}, "run_times": {"this_property": ["HSE06 single point (8 atoms, 36 k-points, spin-polarised): 10 s on 16 vCPUs (Intel Xeon).", "HSE06 DFPT permittivity and Born charges with their ground state (8 atoms, 36 k-points, further k-points of its own for the field's response, spin-polarised): 94 s on 16 vCPUs (Intel Xeon).", "Together these used 28 vCPU-minutes."]}}